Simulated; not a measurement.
{"formula": "BaY2S3", "space_group": "P-3m1", "property": "surface energy and work function", "of": {"face": "(1 0 -1 2)", "termination": "S, with Y at 0.11 Å beneath it as cut"}, "method": {"name": "r²SCAN on a slab", "program": "dft", "known_error": "In our r²SCAN tests, work functions were 0.2 eV too low on average and up to 0.7 (37 faces of 16 crystals), and five elements' mean surface energies within 21% of measurement; compounds' are untested."}, "notes": ["The surface stress is rough: in our test on one face of a metal, it went from 0.8 to 1.9 N/m with the mesh and the thickness.", "The cut breaks 8.0 Y–S (2.78 to 2.80 Å) and 4.0 Ba–S (3.13 Å) bonds per nm², for the two new faces together.", "The slab is bare and stoichiometric. A learned potential (PET-OMat) chose its cut and starting positions, from which r²SCAN relaxed it. A reconstruction may have been missed, and no other thickness was tried."], "caution": "Some of these results are doubtful; see the notes after them.", "structure": {"cell": {"a": 4.032, "c": 10.316}, "sites": [["Ba", "1a", 0, 0, 0], ["Y", "2d", "1/3", "2/3", 0.35], ["S", "1b", 0, 0, 0.5], ["S", "2d", "1/3", "2/3", 0.7978]], "relaxed_in": "r²SCAN", "starting_structure": "a calculated one from the Open Quantum Materials Database", "slab": {"atoms": 30, "thickness_A": 14.5, "surface_cell": {"a": 4.03, "b": 12.46, "gamma": 90.0}}}, "values": {"surface_energy_J_per_m2": 0.56, "work_function_eV": 1.91, "tensile_surface_stress_averaged_over_directions_N_per_m": 1.3, "outer_atoms_move_out_from_slab_middle_A": {"S": 0.09}}, "ground_state": {"method": "r²SCAN", "program": "dft", "energy_above_hull_meV_per_atom": 19, "magnetic_order": "none"}, "notes_on_the_results": {"notes": ["Those differ slightly, which adds to the error of any difference between the runs, and can by itself fail a check."]}, "run_times": {"this_property": ["The learned potential PET-OMat, first guess at the structure, which DFT may not use (6 atoms): 9 s on 4 vCPUs (AMD EPYC).", "The learned potential PET-OMat, screening and relaxations of candidate slabs, 3 runs (at most 112 atoms): from 23 s (1 face) to 1.9 min (13 faces) on 16 vCPUs, summing to 2.9 min.", "r²SCAN relaxation in a fixed cell, 4 runs (cell with vacuum): from 42 s (30 atoms, 27 k-points, 6 steps) to 92 s (48 atoms, 20 k-points, 6 steps) on 16 vCPUs (Intel Xeon), summing to 4.6 min.", "r²SCAN single point, 5 runs: from 33 s (12 atoms, 784 k-points) to 85 s (30 atoms, 70 k-points, cell with vacuum) on 16 vCPUs, summing to 4.9 min.", "r²SCAN single point, 2 runs (6 atoms): 51 s (1,596 k-points) and 52 s (1,610 k-points) on 4 vCPUs (AMD EPYC).", "r²SCAN single point (24 atoms, 112 k-points, cell with vacuum): 67 s on 16 vCPUs (Intel Xeon).", "Together these used 3.7 vCPU-hours.", "These runs were for 4 cuts of its faces together."]}}